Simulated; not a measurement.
{"formula": "CoV3O8", "space_group": "P1", "property": "magnetic ordering temperature, exchange couplings and magnons", "method": {"name": "r²SCAN+U (U = 2.3 eV on Co and 1 eV on V) fit to collinear orders' energies, with a classical Monte Carlo", "program": "The DFT code and UppASD 6.0.2", "known_error": "On oxides and fluorides with a U it was mostly too low, and came within a quarter of the measured ordering temperature for 7 of 9 in our first test but only 1 of 11 in a second, where it gave 0.1 to 2 times the measured one, and it was far too high for a ferromagnetic iodide."}, "notes": ["These values belong to the calculated collinear order, which may well not be the real one, and another order would have others.", "The couplings are from the energies of collinear orders, with the relaxed crystal held. 28 runs were made, in cells of up to 24 atoms. The k-meshes have 36 to 72 points.", "The model leaves out anisotropy, which can hold a collinear order against a small gain.", "The Curie–Weiss temperature is much rougher than an ordering temperature, and can have the wrong sign where couplings compete.", "A coupling's neighbours are the number of such pairs that an atom of its first site has, on average.", "With a U the couplings and magnons may still be too strong. Classical spins order too low, which can hide that in the temperature.", "An element's sites are numbered as they come in the structure.", "The remaining notes are on the crystal's structure and ground state.", "In our tests on oxides, the gap in r²SCAN with a U missed measured ones by 0.5 eV on average, and was about as often too wide as too narrow.", "r²SCAN+U can choose the wrong magnetic order, or give one to a crystal that really has none."], "caution": "The crystal's structure or ground state is in some doubt; see the notes after the results.", "values": {"neel_temperature_K": null, "mean_field_temperature_K": null, "curie_weiss_temperature_K": -19, "model_keeps_the_order": false, "magnon_bandwidth_meV": null, "mean_spins_with_what_they_induce_μB": {"Co": 3.0, "V3": 1.0}, "chief_couplings": [{"pair": "Co–V3", "distance_Å": 5.44, "neighbours": 1, "spins": "parallel", "J_meV": -0.85}, {"pair": "Co–V3", "distance_Å": 5.44, "neighbours": 1, "spins": "parallel", "J_meV": -0.41}, {"pair": "Co–V3", "distance_Å": 5.49, "neighbours": 1, "spins": "opposed", "J_meV": -0.71}, {"pair": "Co–V3", "distance_Å": 5.54, "neighbours": 1, "spins": "opposed", "J_meV": -0.04}, {"pair": "Co–V3", "distance_Å": 5.82, "neighbours": 1, "spins": "opposed", "J_meV": -0.99}, {"pair": "Co–V3", "distance_Å": 5.88, "neighbours": 1, "spins": "opposed", "J_meV": -0.31}, {"pair": "Co–Co", "distance_Å": 5.72, "neighbours": 2, "spins": "opposed", "J_meV": -0.69}, {"pair": "Co–Co", "distance_Å": 5.77, "neighbours": 2, "spins": "opposed", "J_meV": -0.49}, {"pair": "V3–V3", "distance_Å": 5.72, "neighbours": 2, "spins": "opposed", "J_meV": -0.93}, {"pair": "V3–V3", "distance_Å": 5.77, "neighbours": 2, "spins": "opposed", "J_meV": -2.56}, {"pair": "V3–V3", "distance_Å": 8.1, "neighbours": 2, "spins": "parallel", "J_meV": -0.37}]}, "structure": {"cell": {"a": 5.773, "b": 5.72, "c": 7.887, "alpha": 89.59, "beta": 89.69, "gamma": 89.62}, "sites": [["Co", "1a", 0, 0, 0], ["V", "1a", 0.0093, 0.5026, 0.7467], ["V", "1a", 0.4973, 0.9346, 0.2516], ["V", "1a", 0.5101, 0.4319, 0.4993], ["O", "1a", 0.0185, 0.772, 0.8229], ["O", "1a", 0.034, 0.3064, 0.901], ["O", "1a", 0.2367, 0.4649, 0.5965], ["O", "1a", 0.2349, 0.9484, 0.1676], ["O", "1a", 0.5204, 0.1483, 0.4122], ["O", "1a", 0.5418, 0.6545, 0.3458], ["O", "1a", 0.6998, 0.9797, 0.1059], ["O", "1a", 0.7432, 0.4595, 0.6409]], "relaxed_in": "r²SCAN+U (U = 2.3 eV on Co and 1 eV on V)", "starting_structure": "a calculated one from the Materials Project"}, "ground_state": {"method": "r²SCAN+U", "program": "dft", "energy_above_hull_meV_per_atom": 78, "magnetic_order": "antiferromagnetic"}, "notes_on_the_results": {"notes": ["They are fitted to E = −Σ J e·e over pairs of unit vectors, so a positive J favours parallel spins. There are 16 couplings, out to 8.1 Å, which take in those of longer bonds. Of the couplings, 5 are too small to tell from none, and taken as none. The fit misses the energies by 0.04 meV per spin, where those energies span 6.8 meV per spin.", "All of one atom's couplings add up to: Co +3.17, V3 +7.03 meV. In such a sum each counts as positive where it favours this order. In the model, parallel spins lie 6.7 meV per spin above this order, with the structure held.", "Cooled in UppASD, the model ends in a spiral or canted state, 0.09 meV per spin below this order. That gain is 3.4% of the cooled state's energy. In that state the Co–V3 pairs at 5.44 Å that are parallel in this order have a mean cosine of +0.38, and the Co–V3 pairs at 5.82 Å that are opposed in this order have a mean cosine of −0.60.", "In a classical Monte Carlo (UppASD) the cooled state orders at 11 K, against 25 K in mean field. Since that state isn't the collinear order that was calculated, neither of its temperatures is given as a value.", "With the same couplings, quantum spins that all had one S would have mean-field and Curie–Weiss temperatures (S + 1)/S times as large as these classical ones. But the model's moments differ in size, and if the real spins do too, no such factor holds.", "The remaining notes are on the crystal's structure and ground state.", "The crystal's relaxation moved far from the starting structure.", "The crystal lies 78 meV per atom above another structure of this formula, one from the Materials Project in space group Iba2.", "In rougher runs, whose k-points may differ, another magnetic order lies only 3.5 meV per magnetic atom above the one that is given, and has a gap in r²SCAN+U that is about 0.5 eV narrower."]}, "run_times": {"this_property": ["r²SCAN+U single point, 28 runs (spin-polarised): from 23 s to 70 s (both of those: 24 atoms, 36 k-points) on 16 vCPUs, summing to 22 min.", "UppASD, classical Heisenberg Monte Carlo temperature scan with the model's ground state (4 spins and 22 couplings per cell, supercells of some thousands of spins): 2.7 min on 16 vCPUs (AMD EPYC).", "Together these used 6.7 vCPU-hours."]}}